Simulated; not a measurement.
{"material": "perovskite CaTiO₃ with 3 Nd for Ca and 3 Al for Ti in 8 formula units, with its cations in a quasi-random order, stress-free", "wanted": "its permittivity, soft modes and gap, as a capacitor's dielectric", "series": ["perovskite CaTiO₃ with 3 M for Ca and 3 Al for Ti in 8 formula units, with its cations in a quasi-random order, stress-free: M changes", "perovskite ATiO₃ with 3 Nd for A and 3 Al for Ti in 8 formula units, with its cations in a quasi-random order, stress-free: A changes", "perovskite CaTiO₃ with n times 1 Nd for Ca and 1 Al for Ti, with its cations in a quasi-random order, stress-free: the share changes"], "method": "Plane-wave PAW DFT in VASP 6.6.1 (a patched build, r10), at 0 K and without spin, in a neutral periodic cell, Ca₅Nd₃Ti₅Al₃O₂₄. It has a cutoff of 600 eV, mostly the GW potentials, a correction for Pulay stress, and 8 k-points, moved a quarter of a step off Γ. The 4f shell of Nd is held in the core. Its cations' order is the one in that cell whose pair correlations are nearest to a random alloy's. The learned potential PET-MAD searched for distortions from 34 shaken starts, and PBEsol relaxed its lowest 3 minima and went on from the lowest. As the cell repeats, its added Nd and Al atoms form endless sheets of sites under 4 Å apart. Each functional relaxed the atoms and the lattice itself, and went on downhill wherever a vibration at Γ was unstable, alone or with a strain, whose stiffness was taken from the learned potential. So only distortions with this cell's period were tried. Force constants are by central differences: along all 117 directions in PBEsol, and along the soft and polar ones (19 in r²SCAN+rVV10 and 16 in the LDA) in the others, with PBEsol's between the rest. Optical permittivities and Born charges are by perturbation theory, which VASP doesn't have for meta-GGAs. So each permittivity that is labelled r²SCAN+rVV10 has that functional's structure and forces, but PBEsol's optical part and Born charges on that structure. For fields of 1 MV/cm, the atoms are relaxed at fixed strain under the field's forces on their zero-field Born charges, with the symmetry that the field leaves. Gaps are on a finer mesh through Γ. A hybrid's is for the r²SCAN+rVV10 structure, as PBEsol's gap there plus the hybrid's change from it on a coarse mesh. The dielectric-dependent hybrid is PBE0 with its share of exact exchange set to 1 over PBEsol's mean optical permittivity there.", "definitions": "Permittivities are relative and at fixed strain, for one domain with classical ions at 0 K, and have no part from moving walls, hopping defects or carriers. a, b and c are the conventional axes of the ideal perovskite structure, as this cell deforms them. Where it shears them, values along a, b and c are along the three perpendicular directions that lie nearest to them. A mean is a third of the trace. A numerical range is for every force constant being 0.1 eV/Å² stiffer or softer, and a permittivity is given as over a value where a direction that carries a dipole is too flat to resolve. The permittivity between two fields is the change in electric displacement over the change in field, each applied to the relaxed cell. An axis's soft mode is the lowest transverse vibration that gives at least a tenth of the ions' permittivity along it, or else the one that gives most. Where several give about a tenth, a slight change in the forces can change which that is. A negative frequency is an imaginary one. A polar distortion is one that allows a polarisation which the ions on their ideal sites wouldn't, and may be only a dopant's off-centring. Shifts are from the nearest ideal sites, less the anions' mean shift. Their polarisation has no part from the electrons, and includes that of the atoms that move around a dopant or vacancy, which isn't ferroelectricity. Space groups hold within 0.012 Å, and coordinations are Hoppe's effective ones. A cell's framework is the bonds of the cations on Ti's sites, up to 1.3 times each one's mean length. The cell counts as its phase while it keeps most of the ideal framework's bonds, gains few others, and keeps roughly its shape, so it may be tilted, distorted, or rebuilt around a dopant.", "known_errors": ["Against measurements, where the first method is judged by marks that were set beforehand. In these checks alone, a cell with any polar distortion counts as having a 1/ε of 0, since none of the measured crystals is ferroelectric.", "1/ε of titanates and KTaO₃ at room temperature, in r²SCAN+rVV10, PBEsol and the LDA: 5 values are off by a mean 46%, 61% and 32%, or with signs −43%, −61% and −12% (mark 20%). That misses. Scored again afterwards, with each polar cell's own permittivity: 5 values are off by a mean 36%, 42% and 32%, or with signs −33%, −41% and −12%.", "1/ε of rutile, titanates and BaZrO₃ under 50 K, in r²SCAN+rVV10, PBEsol and the LDA: 6 values are off by a mean 32%, 49% and 31%, or with signs −27%, −49% and −2.7% (mark 20%). That misses.", "1/ε between undoped oxides or their axes, in r²SCAN+rVV10, PBEsol and the LDA: 20 changes are off by 23%, 24% and 26% of their mean size (mark 50%); the sign is right in 20, 20 and 20 of 20 (mark 80%). That passes. Scored again afterwards, with each polar cell's own permittivity: 20 changes are off by 24%, 26% and 26% of their mean size; the sign is right in 20, 19 and 20 of 20.", "1/ε with doping or alloying, in rutile, perovskites and MgO, where Al in rutile has only a sign, in r²SCAN+rVV10, PBEsol and the LDA: 7 changes are off by 132%, 122% and 136% of their mean size (mark 50%); the sign is right in 8, 5 and 7 of 10 (mark 80%). That misses. Scored again afterwards, with each polar cell's own permittivity: 7 changes are off by 62%, 72% and 63% of their mean size; the sign is right in 8, 6 and 7 of 10.", "Whether a crystal, alloy or strained film is ferroelectric when cold, in r²SCAN+rVV10, PBEsol and the LDA: it's right in 17, 15 and 17 of 19 (mark 80%). That passes.", "SrTiO₃'s permittivity between ±1 MV/cm at room temperature, from a fit that is probably extrapolated, and which of two directions in rutile a field lowers more, in r²SCAN+rVV10, PBEsol and the LDA: 1 value is off by 39%, 54% and 17%, or with signs 39%, 54% and 17% (mark 30%); the sign is right in 1, 1 and 1 of 1 (mark 100%). That misses.", "Undoped oxides' soft modes at room temperature, in r²SCAN+rVV10, PBEsol and the LDA: 11 values are off by a mean 17%, 27% and 15%, or with signs −14%, −27% and −9% (mark 15%). That misses.", "Undoped oxides' lattice constants at room temperature, in r²SCAN+rVV10, PBEsol and the LDA: 12 values are off by a mean 0.2%, 0.3% and 1.2%, or with signs −0.2%, −0.3% and −1.2% (mark 0.5%). That passes.", "Undoped oxides' optical permittivity, which for the first method is PBEsol's on its structure, in r²SCAN+rVV10, PBEsol and the LDA: 7 values are off by a mean 15%, 16% and 15%, or with signs 15%, 16% and 15% (mark 10%). That misses.", "Undoped oxides' gaps, mostly optical ones, in HSE06, the dielectric-dependent hybrid, r²SCAN+rVV10, PBEsol and the LDA: 18 values are off by a mean 8%, 6%, 29%, 42% and 40%, or with signs −2.6%, 3.0%, −29%, −42% and −40% (mark 10%); 11 changes are off by 38%, 20%, 38%, 48% and 43% of their mean size (mark 50%); the sign is right in 10, 11, 10, 9 and 10 of 11 (mark 80%). That passes.", "Undoped CaTiO₃'s permittivity in r²SCAN+rVV10 is about 290 to 590 along its axes, against a measured 170 at room temperature (quoted by Železný and others).", "A ferroelectric cell's permittivity is that of one frozen domain. So a dopant or strain that makes it more polar can lower it here, and yet raise it at room temperature, by bringing the Curie point nearer. No such permittivity has a check against measurements.", "A finer k-mesh moved a soft mode's force constant by up to 0.1 eV/Å² in rutile, anatase and SrTiO₃, which is about 3% of a permittivity of 100, and 30% of one of 1,000. Equivalent axes can differ by as much. Four cases were repeated whole on finer meshes, which moved their gaps by under 1%.", "In the first 63 repeats in Quantum ESPRESSO, with other potentials, PBEsol's 1/ε differed by a median 3%. Soft crystals differed more: KTaO₃'s permittivity was about 330 here and 2,500 there, and BaO's 109 and 75.", "A doped cell is one arrangement, and not an average over them. So the arrangement, and the cell's shape, can decide the sign of a change, and of a trend with the share.", "The learned potential slightly favours polar forms. Of the first 135 cells that were searched again from another seed, two ended lower, by 1 and 4 meV per formula unit. "], "doubts": ["Some of these results are doubtful; see the notes after them."], "static_permittivity_along_a_b_c": {"r²SCAN+rVV10": [65.3, 64.4, 38.9], "PBEsol": [65.4, 71.9, 41.2], "LDA": [61.2, 54.5, 36.2]}, "mean_static_permittivity": {"r²SCAN+rVV10": 56.2, "PBEsol": 59.5, "LDA": 50.6}, "principal_static_permittivities": {"r²SCAN+rVV10": [38.4, 60.5, 69.6], "PBEsol": [40.9, 62.9, 74.7], "LDA": [35.8, 53.0, 63.1]}, "optical_permittivity_along_a_b_c": {"PBEsol on the r²SCAN+rVV10 structure": [5.49, 5.42, 5.32], "PBEsol": [5.46, 5.4, 5.31], "LDA": [5.5, 5.41, 5.32]}, "along b (the most polarisable axis in PBEsol)": {"static_permittivity's_numerical_range": {"r²SCAN+rVV10": [61.9, 67.2], "PBEsol": [68.7, 75.6], "LDA": [52.8, 56.4]}, "permittivity_between_fields_of_±1_MV_per_cm": {"r²SCAN+rVV10": 60.6, "PBEsol": 65.5, "LDA": 52.5}, "polarisation_gained_in_each_field_uC_per_cm2": {"r²SCAN+rVV10": [5.23, 5.33], "PBEsol": [5.66, 5.75], "LDA": [4.57, 4.56]}, "energy_stored_in_each_field_J_per_cm3": {"r²SCAN+rVV10": [2.53, 2.58], "PBEsol": [2.72, 2.73], "LDA": [2.24, 2.22]}}, "soft_mode_along_a_b_c_per_cm": {"r²SCAN+rVV10": [110, 120, 110], "PBEsol": [106, 93, 154], "LDA": [110, 127, 110]}, "its_share_of_the_ions'_permittivity": {"r²SCAN+rVV10": [0.1, 0.22, 0.05], "PBEsol": [0.12, 0.11, 0.1], "LDA": [0.11, 0.14, 0.06]}, "the_cell's_lowest_and_highest_optical_vibration_per_cm": {"PBEsol": [81, 795]}, "gap_eV": {"r²SCAN+rVV10": 2.57, "PBEsol": 2.24, "LDA": 2.21, "HSE06": 3.74, "dielectric-dependent hybrid": 3.89}, "dielectric-dependent_hybrid's_share_of_exact_exchange": 0.185, "space_group": {"r²SCAN+rVV10": "P1, with a polar distortion", "PBEsol": "P1, with a polar distortion", "LDA": "P1, with a polar distortion"}, "a_b_c_A": {"r²SCAN+rVV10": [3.793, 3.784, 3.799], "PBEsol": [3.792, 3.782, 3.797], "LDA": [3.757, 3.747, 3.763]}, "angles_deg": {"r²SCAN+rVV10": [90.0, 90.2, 90.0], "PBEsol": [90.0, 90.4, 90.0], "LDA": [90.0, 90.4, 90.0]}, "volume_per_formula_unit_A3": {"r²SCAN+rVV10": 54.53, "PBEsol": 54.45, "LDA": 52.98}, "mean_polar_shift_of_Ti_along_a_b_c_A": {"r²SCAN+rVV10": [0.027, -0.002, -0.04], "PBEsol": [0.032, -0.002, -0.038], "LDA": [0.02, -0.001, -0.037]}, "polarisation_of_the_ions'_shifts_by_formal_charges_uC_per_cm2": {"r²SCAN+rVV10": 5.9, "PBEsol": 6.5, "LDA": 5.2}, "mean_angle_at_the_anions_that_join_octahedra_deg": {"r²SCAN+rVV10": 158.3, "PBEsol": 157.2, "LDA": 157.0}, "what_explains_them_in_r²SCAN+rVV10": {"by_element": {"Ca": {"mean_bond_A": 2.511, "shortest_bond_A": 2.345, "coordination": 8.4, "largest_shift_A": 0.28, "mean_PBEsol_born_charge_along_a_b_c_e": [2.51, 2.52, 2.7]}, "Nd": {"mean_bond_A": 2.524, "shortest_bond_A": 2.37, "coordination": 8.9, "largest_shift_A": 0.2, "mean_PBEsol_born_charge_along_a_b_c_e": [4.21, 3.97, 3.9]}, "Ti": {"mean_bond_A": 1.942, "shortest_bond_A": 1.872, "coordination": 5.9, "largest_shift_A": 0.09, "mean_PBEsol_born_charge_along_a_b_c_e": [6.42, 6.34, 5.71]}, "Al": {"mean_bond_A": 1.908, "shortest_bond_A": 1.882, "coordination": 6.0, "largest_shift_A": 0.04, "mean_PBEsol_born_charge_along_a_b_c_e": [3.24, 3.26, 3.8]}, "O": {"largest_shift_A": 0.52, "mean_PBEsol_born_charge_along_a_b_c_e": [-2.79, -2.75, -2.71]}}, "framework's_bonds": {"ideal": 48, "lost": 0, "new": 0}, "valence_edge": {"over_the_mean_potential_at_the_oxygen_cores_eV": 122.21, "elements'_shares": {"O": 0.95}}, "conduction_edge": {"over_the_mean_potential_at_the_oxygen_cores_eV": 124.78, "elements'_shares": {"Ti": 0.94}}}, "changes": {"from": "perovskite CaTiO₃, stress-free", "1000 over the mean static permittivity": {"r²SCAN+rVV10": 15.8, "PBEsol": 16.6, "LDA": 14.5, "methods_agree_on_the_sign": "yes", "note": "In PBEsol this change is only an estimate, since a direction in the cell that it's compared with is too flat to resolve. With a force constant of 0.02 eV/Å² there, 1000 over that cell's permittivity is 0.2, but it could be from 0 to 0.9."}, "the permittivity between fields of ±1 MV/cm along the most polarisable axis": {"r²SCAN+rVV10": -130.4, "PBEsol": -142.5, "LDA": -96.5, "methods_agree_on_the_sign": "yes"}, "the gap, in eV": {"r²SCAN+rVV10": -0.27, "PBEsol": -0.19, "LDA": -0.21, "HSE06": -0.23, "dielectric-dependent hybrid": 0.03, "methods_agree_on_the_sign": "no"}}, "r²SCAN+rVV10_structure": {"cell_A": [[7.587, -0.001, -0.015], [-0.001, 7.568, 0.002], [-0.015, 0.002, 7.599]], "fractional_positions": {"Ca": "0.9835 0.0061 0.9966; 0.9831 0.0038 0.5285; 0.0036 0.4950 0.9704; 0.4867 0.0067 0.9930; 0.5239 0.4949 0.9745", "Nd": "0.0137 0.4950 0.5051; 0.5014 0.0042 0.5264; 0.5189 0.4965 0.4972", "Ti": "0.2490 0.2487 0.2404; 0.2519 0.7501 0.2447; 0.2497 0.7509 0.7569; 0.7540 0.2462 0.2430; 0.7566 0.7528 0.2431", "Al": "0.2501 0.2497 0.7525; 0.7535 0.2479 0.7533; 0.7526 0.7524 0.7536", "O": "0.2250 0.2112 0.9980; 0.9978 0.1987 0.2805; 0.3057 0.9991 0.2790; 0.2736 0.2902 0.5017; 0.0021 0.2701 0.7255; 0.2382 0.0028 0.7090; 0.2125 0.7937 0.0015; 0.9971 0.7981 0.2910; 0.1859 0.4999 0.2222; 0.2805 0.7090 0.4992; 0.9981 0.7303 0.7166; 0.2664 0.4984 0.7876; 0.7784 0.2776 0.9993; 0.4978 0.3022 0.2263; 0.6972 0.9996 0.2198; 0.7234 0.2261 0.5030; 0.5006 0.2313 0.7705; 0.7704 0.9998 0.7719; 0.7866 0.7218 0.9998; 0.4953 0.6947 0.2182; 0.7863 0.4992 0.2904; 0.7113 0.7735 0.5034; 0.5031 0.7710 0.7811; 0.7341 0.5005 0.7253"}}, "notes_on_the_results": {"doubts": ["In r²SCAN+rVV10, PBEsol and the LDA the cell is polar, so its permittivity may be a frozen ferroelectric's, and far from that at room temperature."]}, "run_times": ["a search with the learned potential PET-MAD, 3 runs (20 to 40 atoms): 71 to 219 s each on 16 vCPUs (AMD EPYC).", "PBEsol relaxation in VASP, 4 runs (40 atoms): 166 to 355 s each on 32 vCPUs (AMD EPYC, Intel Xeon).", "PBEsol forces on displaced atoms in VASP, 13 runs (40 atoms): 917 to 1,899 s each on 32 vCPUs (AMD EPYC, Intel Xeon).", "r²SCAN+rVV10 relaxation in VASP (40 atoms): 2,201 s on 32 vCPUs (AMD EPYC).", "PBEsol permittivity and Born charges by perturbation theory in VASP, 2 runs (40 atoms): 1,128 to 1,198 s each on 32 vCPUs (AMD EPYC).", "r²SCAN+rVV10 forces on displaced atoms in VASP, 9 runs (40 atoms): 502 to 1,351 s each on 32 vCPUs (AMD EPYC, Intel Xeon).", "r²SCAN+rVV10 relaxation under constant forces in VASP, 2 runs (40 atoms): 927 to 1,035 s each on 32 vCPUs (AMD EPYC).", "r²SCAN+rVV10 levels on a fine mesh in VASP (40 atoms): 497 s on 32 vCPUs (Intel Xeon).", "PBEsol relaxation under constant forces in VASP, 2 runs (40 atoms): 238 to 285 s each on 32 vCPUs (AMD EPYC).", "PBEsol levels on a fine mesh in VASP, 2 runs (40 atoms): 316 to 529 s each on 32 vCPUs (AMD EPYC).", "LDA relaxation in VASP (40 atoms): 265 s on 32 vCPUs (AMD EPYC).", "LDA forces on displaced atoms in VASP, 3 runs (40 atoms): 237 to 1,412 s each on 32 vCPUs (AMD EPYC, Intel Xeon).", "LDA permittivity and Born charges by perturbation theory in VASP (40 atoms): 1,941 s on 32 vCPUs (Intel Xeon).", "LDA relaxation under constant forces in VASP, 2 runs (40 atoms): 183 to 350 s each on 32 vCPUs (AMD EPYC, Intel Xeon).", "LDA levels on a fine mesh in VASP (40 atoms): 341 s on 32 vCPUs (AMD EPYC).", "HSE06 single point in VASP, 3 runs (20 to 40 atoms): 289 to 716 s each on 32 vCPUs (AMD EPYC).", "dielectric-dependent hybrid single point in VASP (40 atoms): 694 s on 32 vCPUs (AMD EPYC).", "PBEsol relaxation in VASP, 4 runs (20 atoms): 75 to 237 s each on 16 vCPUs (AMD EPYC, Intel Xeon).", "PBEsol forces on displaced atoms in VASP, 4 runs (20 atoms): 328 to 636 s each on 16 vCPUs (AMD EPYC).", "r²SCAN+rVV10 relaxation in VASP, 4 runs (20 atoms): 366 to 1,280 s each on 16 vCPUs (AMD EPYC).", "PBEsol permittivity and Born charges by perturbation theory in VASP, 2 runs (20 atoms): 369 to 872 s each on 16 vCPUs (AMD EPYC).", "r²SCAN+rVV10 forces on displaced atoms in VASP, 9 runs (20 atoms): 351 to 1,066 s each on 16 vCPUs (AMD EPYC, Intel Xeon).", "LDA relaxation in VASP, 3 runs (20 atoms): 141 to 432 s each on 16 vCPUs (AMD EPYC).", "LDA forces on displaced atoms in VASP, 5 runs (20 atoms): 147 to 623 s each on 16 vCPUs (AMD EPYC, Intel Xeon).", "PBEsol levels on a fine mesh in VASP, 2 runs (20 atoms): 79 to 107 s each on 16 vCPUs (AMD EPYC, Intel Xeon)."]}